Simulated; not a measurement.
{"material": "amorphous Ge₃₁Sb₂₇Te₂₅S₁₇", "family": "selector and phase-change alloys", "design": {"base": "Ge", "second": "Sb", "second_percent": 27, "third": "Te", "third_percent": 25, "fourth": "S", "fourth_percent": 17}, "nominal_atomic_percent": {"Ge": 31.0, "S": 17.0, "Sb": 27.0, "Te": 25.0}, "method": "A learned potential (a NEP) cooled 6 melts of about 100 atoms (starting temperature 1200 K) at 0.7 K/ps, under 0.3 GPa, and another, PET-MAD, annealed them. r²SCAN+rVV10 then relaxed each glass's atoms and volume at 0 K. The melts were cooled under a load, which was chosen to bring six trial glasses near their measured densities. So fast a quench leaves more disorder than a real glass has, and the composition may really crystallise or unmix. The cells were relaxed in r²SCAN+rVV10 at one k-point, without spin, first by VASP and then more tightly by our DFT code, which moved a cell's atoms by up to 0.50 Å. The density, the neighbours, the spectrum and HSE06's levels are our DFT code's, of the cells as it left them. The moduli, the formation energy and any dielectric constant are VASP's, of the cells as VASP had left them. A cell counts as relaxed if no force is over 0.15 eV/Å. A learned potential proposes how the ions follow a strain or a field, and directions in which it slides are pinned. That can leave one cell's modulus a fifth too high. The moduli are Voigt's averages, an upper bound. Neighbours are counted within 0.4 Å of the sum of their covalent radii but not across four-membered rings, and their means are over the atoms. The mean bond length averages each kind of bond's median. The formation energy is from the elements' crystals and molecules, whose runs had their own cutoff and k-meshes, with no correction. The electrons' responses are plain r²SCAN's. The spectrum is our DFT code's, of independent electrons on a 2×2×2 mesh, with the empty bands raised by HSE06's shift. Tauc's line is fitted where α is 100,000 to 400,000 per cm. The index is at 1550 nm, from that spectrum alone. The index leaves out the defects' absorption, below the Tauc gap or under 0.25 eV in r²SCAN. A nearly gapless cell's index can be a fifth from the others'. In plain r²SCAN the mean gap of the cells is 0.48 eV at Γ, but 0.21 eV on the spectrum's mesh, so a gap at Γ can overstate a cell's band gap.", "check_against_measurements": {"summary": "Against measurements on chalcogenide films and glasses, this method's mean error, and its root-mean-square error in a change, were: density 3% low and 4% (32 cases, and 1 with no value); Young's modulus 14% low and 20% (32 cases); index 7% high and 11% (18 cases); dielectric constant κ 4% high and 24% (8 cases, and 2 with no value); Tauc gap 22% low and 29% (27 cases). Over amorphous materials of all sorts, they were 1% high and 2% for 50 bond lengths, and 1% high and 13% for 53 coordination numbers. Between like materials the Tauc gap did no better than predicting no change. There were too few cases to judge dielectric constant κ. No formation energy or thermal conductivity was compared. The check didn't have our DFT code's relaxation, spectra and levels, so the errors with those are untested.", "properties": {"density": {"bar": "met", "least_change_taken_as_resolved": "10%"}, "Young's modulus": {"bar": "missed, with an error in a change of 20%, against a bar of 13% and 44% for predicting no change", "least_change_taken_as_resolved": "22%"}, "refractive index": {"bar": "missed, with an error in a change of 11%, against a bar of 3.5% and 22% for predicting no change", "least_change_taken_as_resolved": "13%"}, "mean bond length": {"bar": "missed, with an error in a change of 2.7% among films, against a bar of 2% and 22% for predicting no change", "least_change_taken_as_resolved": "4%"}, "mean coordination number": {"bar": "missed, with an error in a change of 13% (15% among films), against a bar of 10% and 69% for predicting no change", "least_change_taken_as_resolved": "17%"}}, "failed": {"Tauc gap, between like materials": "an error in a change of 29%, against a bar of 9% and 24% for predicting no change"}}, "density_g_per_cm3": {"mean": 5.214, "standard_error": 0.021, "cells": 6}, "youngs_modulus_gpa": null, "refractive_index": {"mean": 4.633, "standard_error": 0.085, "cells": 6}, "tauc_gap_ev": {"mean": 0.487, "standard_error": 0.049, "cells": 6}, "mean_coordination": {"mean": 2.957, "standard_error": 0.015, "cells": 6}, "mean_bond_length_angstrom": {"mean": 2.639, "standard_error": 0.006, "cells": 6}, "formation_energy_ev_per_atom": {"mean": -0.003, "standard_error": 0.004, "cells": 6}, "reuss_lower_bound_on_youngs_modulus_gpa": null, "neighbours": {"Ge": {"Ge": {"number": 0.914, "median_distance_angstrom": 2.51}, "S": {"number": 0.93, "median_distance_angstrom": 2.315}, "Sb": {"number": 0.737, "median_distance_angstrom": 2.697}, "Te": {"number": 1.097, "median_distance_angstrom": 2.672}}, "S": {"Ge": {"number": 1.696, "median_distance_angstrom": 2.315}, "Sb": {"number": 0.559, "median_distance_angstrom": 2.501}}, "Sb": {"Ge": {"number": 0.846, "median_distance_angstrom": 2.697}, "S": {"number": 0.352, "median_distance_angstrom": 2.501}, "Sb": {"number": 1.123, "median_distance_angstrom": 2.925}, "Te": {"number": 0.864, "median_distance_angstrom": 2.882}}, "Te": {"Ge": {"number": 1.36, "median_distance_angstrom": 2.672}, "Sb": {"number": 0.933, "median_distance_angstrom": 2.882}}}, "spectrum": {"note": "Near and below the gap it includes the defect states that so fast a quench leaves. There one cell's transition can dominate, and so coarse a mesh can exaggerate it. Points that those lowest transitions dominate are left out.", "photon_energy_ev": [1.0, 1.5, 2.0, 2.5, 3.0, 3.5], "epsilon_2": [8.033, 12.046, 14.519, 16.124, 16.331, 15.327]}, "each_cells_hse06_gap_between_levels_at_gamma_ev": [0.516, 0.654, 0.784, 0.573, 0.779, 0.791], "hse06_shift_of_the_spectrum_ev": 0.261, "each_cells_refractive_index": [4.529, 4.309, 4.872, 4.753, 4.528, 4.81], "notes_on_the_results": {"why_null": "Values of youngs_modulus_gpa and reuss_lower_bound_on_youngs_modulus_gpa that aren't known to be sound are left out.", "remarks": ["Cell 1 gave no response to a field. As VASP had left it, its ε∞ was very uneven or far too large, as a level in the gap can make it, and is left out.", "Cell 2 gave no response to a field. As VASP had left it, its gap in r²SCAN is under 0.25 eV, which is too narrow for a finite field.", "Cell 4 gave no response to a field. As VASP had left it, its gap in r²SCAN is under 0.25 eV, which is too narrow for a finite field.", "HSE06's highest filled and lowest empty levels at Γ may be a defect's.", "HSE06's shift is how much further apart it puts the six levels on each side of the gap, on average, than r²SCAN does.", "Tauc's line is fitted to the cells' mean r²SCAN spectrum of independent electrons, raised by HSE06's shift, where α is 100,000 to 400,000 cm⁻¹.", "The cells that have a spectrum have a mean density of 5.214 g/cm³.", "These cells' mean spectrum absorbs at the index's wavelength (α is about 50,000 cm⁻¹), so that figure is the real part."]}, "run_times": ["melt and quench on a learned NEP in LAMMPS, and an anneal on PET-MAD-S 1.6, 6 runs (97 to 103 atoms): 999 to 1,129 s each on 4 vCPUs (AMD EPYC).", "r²SCAN+rVV10 relaxation in our DFT code, 6 runs (97 to 103 atoms): 50 to 182 s each on 8 vCPUs (AMD EPYC).", "r²SCAN optical spectrum and HSE06 levels in our DFT code, 6 runs (97 to 103 atoms): 113 to 173 s each on 16 vCPUs (AMD EPYC)."]}